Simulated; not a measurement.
{"formula": "YNi2B2C", "space_group": "I4/mmm", "property": "the elastic constants, and the bulk, shear and Young's moduli, in a hybrid", "method": {"name": "small strains in a hybrid, starting from the crystal as relaxed in r²SCAN0", "program": "dft", "run_in": "r²SCAN0", "as_run": ["The DFT code strained the relaxed crystal in r²SCAN0. Its stresses are corrected for a coarse k-mesh by runs of r²SCAN. r²SCAN has next to no gap there, so a second coarse mesh checks that correction. With unscreened exchange a metal's shear constants may be further off."], "in_general": "The crystal is strained slightly along each independent direction, in the hybrid that relaxed it and its own magnetic order. Each cell's atoms are relaxed on a coarse k-mesh, and r²SCAN's change of stress on a fine one corrects for that, except in a magnetic or correlated insulator, or where a strain nearly closes r²SCAN's gap. The moduli are Hill's means at 0 K. The DFT code relaxes the crystal and each strained cell's atoms, and gives the stresses. Our own scripts combine them and fit the constants."}, "notes": ["The DFT code strained the relaxed crystal in r²SCAN0. Its stresses are corrected for a coarse k-mesh by runs of r²SCAN. r²SCAN has next to no gap there, so a second coarse mesh checks that correction. With unscreened exchange a metal's shear constants may be further off."], "structure": {"cell": {"a": 3.537, "c": 10.111}, "sites": [["Y", "2a", 0, 0, 0], ["Ni", "4d", 0, 0.5, 0.25], ["B", "4e", 0, 0, 0.3524], ["C", "2b", 0, 0, 0.5]], "relaxed_in": "r²SCAN0", "starting_structure": "a calculated one from the Materials Project"}, "values": {"bulk_modulus_in_GPa": 201, "shear_modulus_in_GPa": 81, "Young's_modulus_in_GPa": 215}, "notes_on_the_results": {"notes": ["Elastic constants in GPa (atoms relaxed under strains of about 2%, x along a and y in the plane of a and b): C₁₁ = 308, C₁₂ = 153, C₁₃ = 158, C₃₃ = 260, C₄₄ = 73.5, C₆₆ = 143.", "A polycrystal, by Hill's mean: bulk modulus 201 GPa, shear modulus 81.5 GPa, Young's modulus 215 GPa, Poisson's ratio 0.32.", "With 432 k-points on the coarse mesh in place of 243, the bulk and shear moduli are 202 and 77.0 GPa, and single strains' stiffnesses move by up to 17%.", "Held at r²SCAN0's lattice and not its own, and with its atoms relaxed, r²SCAN gives a bulk modulus of 209 GPa and a shear modulus of 77.8 GPa."], "on_the_method": {"caveats": ["With 432 k-points on the coarse mesh in place of 243, the bulk and shear moduli are 202 and 77.0 GPa, and single strains' stiffnesses move by up to 17%."]}}, "run_times": {"this_calculation": ["r²SCAN relaxation in a fixed cell for the elastic constants, 5 runs (6 atoms, 19×19×19 k-mesh, 4 steps): 22 to 93 s each on 16 vCPUs (AMD EPYC), summing to 4.6 min.", "r²SCAN0 relaxation in a fixed cell for the elastic constants, 4 runs (6 atoms, 243 k-points): from 1.9 min (3 steps) to 4.1 min (5 steps) on 16 vCPUs, summing to 11 min.", "r²SCAN single point for the elastic constants, 8 runs (6 atoms): from 3 s (243 k-points) to 10 s (432 k-points) on 4 vCPUs, summing to 47 s.", "r²SCAN single point for the elastic constants, 4 runs (6 atoms, 19×19×19 k-mesh): 11 to 71 s each on 16 vCPUs, summing to 2.1 min.", "r²SCAN0 single point for the elastic constants, 4 runs (6 atoms, 432 k-points): 69 s to 2.6 min each on 16 vCPUs, summing to 6.3 min.", "Together these used 6.3 vCPU-hours."]}}